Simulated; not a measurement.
{"formula": "RbYP4O12", "space_group": "P2_1/c", "property": "electric field gradients and quadrupole couplings", "method": {"name": "r²SCAN", "program": "dft", "known_error": "In our tests on 74 crystals, 83 quadrupole couplings of various elements lay typically 10% from the measured ones, and within 25% four times in five, though small ones can be far off."}, "notes": ["The gradients are for atoms at rest. Vzz is the tensor's principal value of largest size. A coupling is the size of eQVzz/h, for the isotope's tabulated quadrupole moment Q (Stone, IAEA, INDC(NDS)-0833, 2021). A site's number counts its element's sites in the structure's order.", "The remaining notes are on the crystal's structure and ground state.", "The gap in r²SCAN is typically 20 to 30% too narrow, by our tests."], "caution": "Some of these results are doubtful; see the notes after them.", "structure": {"cell": {"a": 10.301, "b": 8.882, "c": 12.766, "beta": 124.44}, "sites": [["Rb", "4e", 0.2361, 0.0647, 0.0431], ["Y", "4e", 0.3159, 0.7276, 0.8171], ["P", "4e", 0.0248, 0.0247, 0.2784], ["P", "4e", 0.1984, 0.6096, 0.0235], ["P", "4e", 0.3248, 0.1715, 0.3655], ["P", "4e", 0.3884, 0.093, 0.7416], ["O", "4e", 0.0376, 0.5483, 0.8995], ["O", "4e", 0.0713, 0.586, 0.7172], ["O", "4e", 0.134, 0.5934, 0.3029], ["O", "4e", 0.1547, 0.1564, 0.3425], ["O", "4e", 0.1626, 0.7118, 0.0966], ["O", "4e", 0.2669, 0.0483, 0.5963], ["O", "4e", 0.2782, 0.2089, 0.7546], ["O", "4e", 0.2987, 0.6669, 0.9828], ["O", "4e", 0.3695, 0.0289, 0.3326], ["O", "4e", 0.4247, 0.5402, 0.3245], ["O", "4e", 0.4289, 0.2429, 0.4921], ["O", "4e", 0.4784, 0.6787, 0.7438]], "relaxed_in": "r²SCAN", "starting_structure": "a calculated one from the Materials Project"}, "values": {"sites": {"Rb": {"Vzz_1e21_V_per_m2": -3.25, "asymmetry": 0.47, "Vzz_axis": "towards a neighbouring O", "isotope": "87Rb", "quadrupole_coupling_size_MHz": 10.5, "highest_NQR_line_MHz": 5.43}, "Y": {"Vzz_1e21_V_per_m2": 4.91, "asymmetry": 0.97}, "P1": {"Vzz_1e21_V_per_m2": -7.4, "asymmetry": 0.53}, "P2": {"Vzz_1e21_V_per_m2": -7.44, "asymmetry": 0.57}, "P3": {"Vzz_1e21_V_per_m2": -7.86, "asymmetry": 0.41}, "P4": {"Vzz_1e21_V_per_m2": -7.55, "asymmetry": 0.37}, "O1": {"Vzz_1e21_V_per_m2": 13.0, "asymmetry": 0.51, "isotope": "17O", "quadrupole_coupling_size_MHz": 8.06, "highest_NQR_line_MHz": 2.31}, "O2": {"Vzz_1e21_V_per_m2": 8.21, "asymmetry": 0.23, "isotope": "17O", "quadrupole_coupling_size_MHz": 5.08, "highest_NQR_line_MHz": 1.51}, "O3": {"Vzz_1e21_V_per_m2": 8.74, "asymmetry": 0.06, "isotope": "17O", "quadrupole_coupling_size_MHz": 5.41, "highest_NQR_line_MHz": 1.62}, "O4": {"Vzz_1e21_V_per_m2": 13.4, "asymmetry": 0.34, "isotope": "17O", "quadrupole_coupling_size_MHz": 8.28, "highest_NQR_line_MHz": 2.43}, "O5": {"Vzz_1e21_V_per_m2": 8.44, "asymmetry": 0.36, "isotope": "17O", "quadrupole_coupling_size_MHz": 5.23, "highest_NQR_line_MHz": 1.53}, "O6": {"Vzz_1e21_V_per_m2": 13.7, "asymmetry": 0.42, "isotope": "17O", "quadrupole_coupling_size_MHz": 8.48, "highest_NQR_line_MHz": 2.46}, "O7": {"Vzz_1e21_V_per_m2": 13.2, "asymmetry": 0.52, "isotope": "17O", "quadrupole_coupling_size_MHz": 8.18, "highest_NQR_line_MHz": 2.34}, "O8": {"Vzz_1e21_V_per_m2": 8.63, "asymmetry": 0.03, "isotope": "17O", "quadrupole_coupling_size_MHz": 5.34, "highest_NQR_line_MHz": 1.6}, "O9": {"Vzz_1e21_V_per_m2": 8.53, "asymmetry": 0.14, "isotope": "17O", "quadrupole_coupling_size_MHz": 5.28, "highest_NQR_line_MHz": 1.58}, "O10": {"Vzz_1e21_V_per_m2": 8.32, "asymmetry": 0.16, "isotope": "17O", "quadrupole_coupling_size_MHz": 5.15, "highest_NQR_line_MHz": 1.54}, "O11": {"Vzz_1e21_V_per_m2": 8.67, "asymmetry": 0.04, "isotope": "17O", "quadrupole_coupling_size_MHz": 5.37, "highest_NQR_line_MHz": 1.61}, "O12": {"Vzz_1e21_V_per_m2": 8.75, "asymmetry": 0.11, "isotope": "17O", "quadrupole_coupling_size_MHz": 5.42, "highest_NQR_line_MHz": 1.62}}}, "ground_state": {"method": "r²SCAN", "program": "dft", "energy_above_hull_meV_per_atom": 0, "magnetic_order": "none"}, "notes_on_the_results": {"notes": ["Where the asymmetry is near 1, Vzz's sign and axis say little."]}, "run_times": {"this_property": ["r²SCAN single point with electric field gradients (72 atoms, 48 k-points): 73 s on 16 vCPUs (Intel Xeon)."]}}